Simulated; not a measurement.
{"formula": "Ca2Sn", "space_group": "Fm-3m", "property": "elastic stiffness", "method": {"name": "r²SCAN, from the stresses under strains of about 1% with the atoms relaxed, at 0 K", "program": "dft", "known_error": "In our tests of r²SCAN on semiconductors and insulators without moments, the bulk modulus was typically 6% from the measured one (167 crystals), and the shear modulus 4%, mostly too high (57)."}, "notes": ["The constants are the independent ones, in Voigt's notation.", "The first three moduli are a polycrystal's, as Hill's means of Reuss's and Voigt's bounds, and they give the sound speeds and the Debye temperature. The hydrostatic bulk modulus is a single crystal's, in the limit of zero pressure. The minimum conductivity is Cahill's estimate of what vibrations alone would carry in the same solid fully disordered, at high temperature, and isn't the crystal's.", "An elastically stable crystal can still have unstable vibrations.", "The values leave out spin–orbit coupling.", "The remaining notes are on the crystal's structure and ground state.", "With spin–orbit coupling a gap in r²SCAN is usually too narrow, so it needn't be nearer the real one than the gap without."], "caution": "The crystal's structure or ground state is in some doubt; see the notes after the results.", "values": {"bulk_modulus_GPa": 33.2, "shear_modulus_GPa": 23.2, "young_modulus_GPa": 56.5, "poisson_ratio": 0.22, "elastically_stable": true, "elastic_constants_GPa": {"C11": 69.7, "C12": 14.9, "C44": 20.9}, "density_g_per_cm3": 3.08, "hydrostatic_bulk_modulus_GPa": 33.2, "bulk_modulus_bounds_GPa": [33.2, 33.2], "shear_modulus_bounds_GPa": [23.0, 23.5], "universal_anisotropy_index": 0.11, "bulk_over_shear_modulus": 1.43, "young_moduli_along_x_y_z_GPa": [64.5, 64.5, 64.5], "linear_compressibilities_along_x_y_z_per_TPa": [10.1, 10.1, 10.1], "longitudinal_sound_speed_km_per_s": 4.57, "transverse_sound_speed_km_per_s": 2.75, "mean_sound_speed_km_per_s": 3.04, "debye_temperature_K": 275, "minimum_lattice_thermal_conductivity_W_per_m_K": 0.52}, "measured": ["Measured on Ca2Sn (Pnma): density 3.47 g/cm³ (single crystal, 273 K)."], "structure": {"cell": {"a": 7.544}, "sites": [["Ca", "8c", 0.25, 0.25, 0.25], ["Sn", "4a", 0, 0, 0]], "relaxed_in": "r²SCAN", "starting_structure": "a calculated one from the Alexandria database"}, "ground_state": {"method": "r²SCAN", "program": "dft", "energy_above_hull_meV_per_atom": 12, "magnetic_order": "none"}, "notes_on_the_results": {"notes": ["The remaining notes are on the crystal's structure and ground state.", "The crystal lies 12 meV per atom above another structure of this formula, one from the Materials Project in space group Pnma.", "At its size, the gap in r²SCAN is typically 20 to 40% too narrow, by our tests, and can be under half the real one."]}, "run_times": {"this_property": ["r²SCAN relaxation in a fixed cell for the elastic constants, 2 runs (3 atoms, 8×8×8 k-mesh, 2 steps): 10 to 11 s each on 4 vCPUs (AMD EPYC)."]}}